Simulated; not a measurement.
{"formula": "ScMn4Si2", "space_group": "P4_2/mnm", "property": "magnetic moments under pressure", "method": {"name": "r²SCAN, from cells of slightly less and more volume with the shape and atoms relaxed, at 0 K", "program": "dft", "known_error": "In our tests of r²SCAN on three strongly magnetic metals, the net moment's fall with pressure was within 12% of the measured one in two of them, but three times too small in YFe₂, and in 29 crystals whose d ln m/d ln V was 1 or more, another meta-GGA found no magnetic order in half, and typically differed by a factor of two in the rest."}, "notes": ["r²SCAN can give V, Cr or Mn moments that are too large, or that the real metal lacks, and may then make it far too soft. In one test, on ten metals in which a third or more of the atoms were of those elements and had at least 1 μB, three bulk moduli were 24 to 43% below the measured ones, and the rest within 18%.", "The remaining notes are on the crystal's structure and ground state.", "r²SCAN can give a metal moments that are too large, or that the real one lacks, and can choose the wrong order.", "r²SCAN's large moments on Mn made several metals' volumes over 5% too large in our tests."], "values": {"log_moment_slope_with_log_volume": 1.73, "hydrostatic_bulk_modulus_GPa": 60.7}, "structure": {"cell": {"a": 7.275, "c": 3.857}, "sites": [["Sc", "2a", 0, 0, 0], ["Mn", "8i", 0.1519, 0.5938, 0], ["Si", "4f", 0.2904, 0.2904, 0]], "relaxed_in": "r²SCAN", "starting_structure": "a calculated one from the Alexandria database"}, "ground_state": {"method": "r²SCAN", "program": "dft", "energy_above_hull_meV_per_atom": 34, "magnetic_order": "antiferromagnetic"}, "notes_on_the_results": {"notes": ["With 2% less and more volume (steps of 0.02 in ln V), and the shape and atoms relaxed, in the same magnetic order, the pressure changes by +1.56 and −0.86 GPa, which is a bulk modulus of 60.7 GPa. Each 1% of volume changes a by 0.46% and c by 0.07%.", "The integral of the spin density's size, which is 1.97 μB per atom, changes by −3.11% when squeezed and by +3.80% when stretched, so d ln m/d ln V is 1.73."]}, "run_times": {"this_property": ["r²SCAN relaxation in a fixed cell, 7 runs (14 atoms, 448 k-points, spin-polarised): from 26 s to 95 s (both of those: 2 steps) on 16 vCPUs, summing to 6.7 min."]}}